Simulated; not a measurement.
{"formula": "Sc3MgZn2", "space_group": "P4/mmm", "property": "electric field gradients and quadrupole couplings", "method": {"name": "r²SCAN", "program": "dft", "known_error": "In our tests on 74 crystals, 83 quadrupole couplings of various elements lay typically 10% from the measured ones, and within 25% four times in five, though small ones can be far off."}, "notes": ["The gradients are for atoms at rest. Vzz is the tensor's principal value of largest size. A coupling is the size of eQVzz/h, for the isotope's tabulated quadrupole moment Q (Stone, IAEA, INDC(NDS)-0833, 2021). A site's number counts its element's sites in the structure's order."], "caution": "Some of these results are doubtful; see the notes after them.", "structure": {"cell": {"a": 3.364, "c": 10.645}, "sites": [["Sc", "1a", 0, 0, 0], ["Sc", "2g", 0, 0, 0.3062], ["Mg", "1d", 0.5, 0.5, 0.5], ["Zn", "2h", 0.5, 0.5, 0.1564]], "relaxed_in": "r²SCAN", "starting_structure": "a calculated one from the Alexandria database"}, "values": {"sites": {"Sc1": {"Vzz_1e21_V_per_m2": 0.24, "asymmetry": 0.0, "Vzz_axis": "along c", "isotope": "45Sc", "quadrupole_coupling_size_MHz": 1.28, "highest_NQR_line_MHz": 0.273}, "Sc2": {"Vzz_1e21_V_per_m2": 0.42, "asymmetry": 0.0, "Vzz_axis": "along c", "isotope": "45Sc", "quadrupole_coupling_size_MHz": 2.23, "highest_NQR_line_MHz": 0.479}, "Mg": {"Vzz_1e21_V_per_m2": 0.11, "asymmetry": 0.0, "isotope": "25Mg", "quadrupole_coupling_size_MHz": 0.518, "highest_NQR_line_MHz": 0.156}, "Zn": {"Vzz_1e21_V_per_m2": -0.18, "asymmetry": 0.0, "isotope": "67Zn", "quadrupole_coupling_size_MHz": 0.543, "highest_NQR_line_MHz": 0.163}}}, "ground_state": {"method": "r²SCAN", "program": "dft", "energy_above_hull_meV_per_atom": 6, "magnetic_order": "none"}, "notes_on_the_results": {"notes": ["At Mg and Zn, a coarser mesh of k-points may change the gradient by up to a quarter, or by 0.04 × 10²¹ V/m² where it is small.", "The remaining notes are on the crystal's structure and ground state.", "No moments are counted, by the atomic spheres and the net moment, but the run that gives the ground state's energy is spin-polarised, which the real crystal may not be. Its spin density's absolute value adds up to 0.06 μB per atom. Other results here may be for a state without spin."]}, "run_times": {"this_property": ["r²SCAN single point with electric field gradients (6 atoms, 3,240 k-points): 12 s on 16 vCPUs (AMD EPYC).", "r²SCAN single point with electric field gradients (6 atoms, 1,536 k-points): 15 s on 4 vCPUs (AMD EPYC).", "Together these used 4.2 vCPU-minutes."]}}